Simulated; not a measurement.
{"formula": "HfFeSi", "space_group": "Pnma", "property": "vacancy", "of": {"defect": "Si vacancy", "charge": 0}, "method": {"name": "r²SCAN supercell, relaxed in a fixed cell", "program": "dft", "known_error": "In 25 pure metals the vacancy's energy was 0.3 eV from the measured one on average and up to 1.1 eV off; no alloy or metallic compound was checked, and of magnetic compounds only two oxides, whose O vacancies were 0.3 and 0.9 eV too high."}, "notes": ["It is in a ferromagnetic supercell of 48 atoms that repeats every 9.7 Å.", "In the compound the chemical potential of Si is at most its element's, and wherever it is lower, the vacancy costs less by as much.", "The values leave out spin–orbit coupling.", "The remaining notes are on the crystal's structure and ground state.", "r²SCAN can give a metal moments that are too large, or that the real one lacks, and can choose the wrong order."], "structure": {"cell": {"a": 6.523, "b": 3.618, "c": 7.575}, "sites": [["Hf", "4c", -0.0339, 0.25, 0.1757], ["Fe", "4c", 0.3687, 0.25, 0.9398], ["Si", "4c", 0.236, 0.25, 0.6265]], "relaxed_in": "r²SCAN", "starting_structure": "a calculated one from the Materials Project"}, "values": {"formation_energy_with_its_atom_put_in_its_element_eV": 3.7, "the_same_with_no_atom_moved_eV": 3.84, "element_as": "Si (space group Fd-3m)", "change_of_net_moment_muB": 0.3}, "ground_state": {"method": "r²SCAN", "program": "dft", "energy_above_hull_meV_per_atom": 0, "magnetic_order": "ferromagnetic"}, "notes_on_the_results": {"notes": ["Relaxing moves the nearest atoms: 4 Fe by between 0.11 Å inwards and 0.03 Å outwards; 5 Hf by 0.04 Å inwards on average.", "A learned potential (PET-OMat) gave DFT its first guess, and found no other low minimum by pushing the atoms around this vacancy."]}, "run_times": {"this_property": ["The learned potential PET-OMat, relaxations of a supercell with a vacancy (47 atoms, 1 defect position): 37 s on 16 vCPUs (AMD EPYC).", "r²SCAN relaxation in a fixed cell, 2 runs (3×3×3 k-mesh, spin-polarised, 4 steps): 63 s (48 atoms) and 2.7 min (47 atoms) on 16 vCPUs.", "r²SCAN single point, 3 runs (spin-polarised): from 24 s (12 atoms, 864 k-points) to 11 min (47 atoms, 6×6×6 k-mesh) on 16 vCPUs (Intel Xeon), summing to 13 min.", "r²SCAN single point (12 atoms, 108 k-points, spin-polarised): 31 s on 4 vCPUs (Intel Xeon).", "Together these used 4.6 vCPU-hours.", "Its runs, timed or not, include those on the perfect crystal, but not any shared ones behind its element's energy."]}}